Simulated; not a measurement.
{"formula": "BeP2O6", "space_group": "P2_1/c", "property": "refractive index and optical absorption", "method": {"name": "r²SCAN by independent particles, moved to HSE06's gap, without excitons, local fields, phonons or spin–orbit coupling", "program": "dft", "known_error": "In our tests on 54 crystals with direct gaps over 1.2 eV, it missed the refractive index measured below the gap by 3% on average, while Abbe numbers were about a quarter too high, and absorption near the edge was often only half the measured."}, "notes": ["The onsets share the error of HSE06's gap. In our tests on 19 crystals other than halides to which it gave over 6 eV, HSE06 missed the measured gap, mostly an edge of absorption, by 0.65 eV on average, and was usually too narrow.", "The remaining notes are on the crystal's structure and ground state.", "The gap in r²SCAN is typically 20 to 30% too narrow, by our tests."], "values": {"refractive_index_at_long_wavelengths": 1.56, "electronic_permittivity": 2.43, "refractive_index_at_589_nm": 1.57, "refractive_index_at_589_nm_by_polarisation": {"at 4° from c": 1.56, "along b": 1.56, "nearly perpendicular to the bc plane": 1.58}, "birefringence_at_long_wavelengths": 0.025, "birefringence_at_589_nm": 0.025, "abbe_number": 93, "onset_of_direct_absorption_at_1_per_μm_eV": 8.99, "onset_above_band_gap_eV": 0.78, "onset_of_direct_absorption_at_10_per_μm_eV": 9.97, "direct_absorption_at_589_nm_per_μm": 0, "efficiency_of_an_ideal_solar_cell_0.5_μm_thick_by_direct_absorption_percent": 0.0}, "structure": {"cell": {"a": 4.858, "b": 12.877, "c": 7.263, "beta": 113.15}, "sites": [["Be", "4e", 0.1371, 0.0668, 0.2629], ["P", "4e", 0.467, 0.65, 0.4198], ["P", "4e", 0.4798, 0.6314, 0.8301], ["O", "4e", 0.2238, 0.5717, 0.3399], ["O", "4e", 0.2396, 0.5522, 0.7671], ["O", "4e", 0.2447, 0.1139, 0.4871], ["O", "4e", 0.2687, 0.1381, 0.1325], ["O", "4e", 0.3229, 0.7377, 0.8508], ["O", "4e", 0.4095, 0.1564, 0.8435]], "relaxed_in": "r²SCAN", "starting_structure": "a measured one from the Crystallography Open Database"}, "ground_state": {"method": "r²SCAN", "program": "dft", "energy_above_hull_meV_per_atom": 0, "magnetic_order": "none"}, "notes_on_the_results": {"notes": ["Every transition is moved up by 1.23 eV, which makes the least direct gap 8.24 eV, as in HSE06. The band gap in HSE06 is 8.21 eV, and without phonons nothing is absorbed between the two.", "The transition across r²SCAN's least direct gap, at Γ, is forbidden or nearly so: its Kane energy 2|p|²/m is under 0.01 eV. The first transition at that point whose mean Kane energy is 1 eV or more lies 1.00 eV higher.", "Direct absorption that is under 1 per μm, but can still matter in a thick piece, begins at the least direct gap of 8.24 eV.", "Some polarisation reaches 1 per μm at 8.91 eV, and at 9.22 eV all of them do, a spread of 0.31 eV. The first polarisation lies along b and the last at 15° from a, 90° apart.", "Up to 15 eV, the mean ε₂, smoothed by 0.1 eV, has a peak of 3.7 at 11.6 eV."]}, "run_times": {"this_property": ["HSE06 single point with band energies (36 atoms, 12 k-points, bands at 7 k-points): 44 s on 16 vCPUs (AMD EPYC).", "r²SCAN single point with independent-particle optics, 2 runs (36 atoms, 40 k-points): 16 s (1 k-point for the optics, 73 empty bands) and 5.0 min (108 empty bands, k·p interpolation between the k-points) on 16 vCPUs (AMD EPYC).", "Together these used 95 vCPU-minutes."]}}